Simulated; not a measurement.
{"material": "amorphous SiO₂/largely crystalline HfO₂ with an oxide layer of 75% Eu and 25% Pr", "family": "dipole layers between amorphous silica and largely crystalline hafnia", "design": {"dopant": "Eu", "codopant": "Pr", "share": 25}, "added_cations_1e14_per_cm2": {"Eu": 5.44, "Pr": 1.81}, "method": "Learned potentials made this structure. NEP89 quenched the two films, and PET-MAD relaxed them, and then, with every mass set to 25 u, melted the middle of the stack at 5000 K, held it at 3200 K for 4.5 ps, cooled it to 1400 K in 9 ps and then to 100 K, and relaxed it. r²SCAN in VASP at 420 eV (PAW, Γ point, dipole correction) then relaxed it for up to 12 steps, towards 0.12 eV/Å. Atoms tagged 0 stayed where the potentials put them, and those tagged 2 moved as one body. A threshold shift is the vacuum step of a blank, which is the same stack with a layer of HfO₂, less this stack's. The learned potential is poor for open 4f shells, so it melted Y in place of Eu, and only the DFT relaxation tells the two apart. There Eu is trivalent, with its 4f electrons held in the core, so their levels are left out of the gap. The learned potential is poor for open 4f shells, so it melted La in place of Pr, and only the DFT relaxation tells the two apart. There Pr is trivalent, with its 4f electrons held in the core, so their levels are left out of the gap. Our DFT code has no PAW file of Eu, Gd or Yb with 4f in the core, so VASP calculated these cells. The undoped ones are our DFT code's.", "check_against_measurements": "This method missed its check: for six elements, differences between mean shifts were 0.32 V off, where 0.25 was allowed and predicting no change gives 0.44. That supports a large change's direction, and not its size. The other quantities are unchecked. No measured shift was compared for Eu. No measured shift was compared for Pr.", "limits": "There is no silicon channel, gate metal or fixed charge, and the layer was put at the interface by hand. The potentials have no explicit long-range electrostatics. PET-MAD's energies favour large dipoles more than r²SCAN's do, so it probably exaggerates differences between layers. The slab's free faces can set its gap. The melt's height is fixed by an assumed volume for each oxide, which the added thickness mostly repeats.", "note": "This is one small glass. Its step scatters from glass to glass by 0.6 to 1.2 V, depending on the layer, so only the mean of many is a prediction. A state's shares are of its weight inside VASP's PAW spheres, and another division would give other shares.", "caution": "Some of these results are doubtful; see the notes after them.", "zero_of_the_shifts": "The blank only adds HfO₂ to HfO₂, which should shift nothing, yet its vacuum step lies 0.26 ± 0.05 V from that of the stack with no layer, for an unknown cause. So the zero of these shifts is unsure by about that much, and those from the blank were mostly more negative than the measured ones.", "threshold_shift_of_all_cells_V": {"mean": -0.383, "standard_error": 0.066, "cells": 128, "mean_from_the_stack_with_no_layer": -0.118}, "r2SCAN": {"vacuum_step_hafnia_less_silica_eV": -2.167, "slab_gap_eV": 3.597, "highest_filled_state_shares": {"Si": 0.0, "O": 0.92, "Hf": 0.02, "Eu": 0.04, "Pr": 0.02}, "lowest_empty_state_shares": {"Si": 0.0, "O": 0.15, "Hf": 0.85, "Eu": 0.0, "Pr": 0.0}, "threshold_shift_V": 0.473, "largest_force_left_eV_per_angstrom": 0.354, "dopants": {"Eu": {"effective_coordination_number": 5.67, "oxygen_bond_angstrom": 2.331, "share_of_its_oxygens_on_Si": 0.71, "share_of_its_oxygens_on_Hf": 0.39}, "Pr": {"effective_coordination_number": 5.02, "oxygen_bond_angstrom": 2.43, "share_of_its_oxygens_on_Si": 0.9, "share_of_its_oxygens_on_Hf": 0.1}}, "Si_O_Si_bridges": 36, "oxygens_on_one_Si": 24, "O_O_bonds": 0}, "structure_from_the_learned_potentials": {"cell_angstrom": [10.5, 10.5, 29.0], "elements": "Si O O O O O Si O O O O O Si Si O Si O O O Si O O O Si O Si Si Si O O Si Si O Si Si Si O O O Si Si O Si O O Si O O O O O Si O Si O O O O Si O Si O Si O O O O O O O O O O O O O O O Hf Hf O O O O O Hf Hf Hf Hf O O O O O O O Hf O Hf Hf O Hf O Hf Hf O O O O O Hf O O O O O O Hf O O O Hf O O Hf Hf O Hf O O Hf O Hf Hf O Hf O O O O O O Hf Hf Eu O Eu Eu O Eu O O O O Pr O O O O O O Eu Eu Pr", "tags": "11011111001111111000010010000111011000100000100000101010101000101110011111122212122121211121221121222221222111211212211212111112221221221112221111111111111111111111", "positions_angstrom": [[7.683, 7.148, 13.75], [5.848, 5.392, 12.155], [5.498, 1.942, 7.599], [5.146, 8.294, 11.806], [10.328, 9.748, 11.027], [3.373, 9.938, 10.719], [2.378, 6.492, 9.287], [0.735, 6.283, 12.899], [8.62, 5.064, 6.5], [3.021, 6.167, 7.806], [5.799, 0.551, 11.098], [4.869, 5.256, 14.788], [3.68, 8.421, 11.196], [9.964, 0.794, 11.324], [2.773, 7.208, 14.617], [9.788, 8.904, 14.743], [6.99, 5.013, 16.472], [2.45, 4.68, 5.597], [6.457, 4.384, 7.828], [3.416, 8.642, 6.06], [3.221, 0.674, 7.239], [8.031, 5.943, 9.146], [1.993, 8.897, 6.856], [6.089, 3.212, 6.777], [6.343, 7.903, 14.186], [8.752, 9.887, 7.122], [2.376, 6.126, 6.291], [6.188, 8.374, 7.611], [5.011, 3.895, 5.774], [3.804, 1.747, 9.739], [4.976, 4.642, 13.25], [4.25, 0.785, 11.003], [9.232, 0.253, 5.822], [8.219, 4.893, 15.405], [0.006, 0.276, 16.885], [0.744, 7.982, 7.383], [3.233, 3.182, 7.592], [9.786, 8.64, 7.294], [1.121, 7.605, 8.931], [7.53, 5.58, 7.615], [8.826, 3.444, 6.401], [0.48, 1.343, 7.44], [0.002, 1.269, 5.88], [3.533, 9.895, 5.03], [3.621, 7.288, 9.991], [3.462, 3.5, 5.993], [7.404, 2.807, 5.929], [4.726, 8.61, 6.994], [8.807, 0.345, 8.441], [3.287, 2.171, 5.086], [1.591, 5.52, 10.264], [3.953, 1.818, 8.141], [10.352, 1.493, 15.859], [2.821, 0.724, 5.633], [3.506, 4.341, 12.689], [9.991, 2.781, 5.473], [0.207, 1.659, 12.529], [9.069, 2.975, 7.943], [1.702, 7.464, 13.499], [6.768, 6.92, 7.193], [9.789, 1.638, 8.5], [0.836, 6.633, 6.453], [4.808, 1.678, 13.79], [7.237, 9.408, 6.948], [3.82, 1.436, 12.496], [10.268, 1.783, 10.024], [8.919, 7.559, 14.762], [3.229, 7.18, 5.379], [1.272, 0.677, 5.119], [7.808, 5.54, 14.001], [5.63, 3.117, 13.689], [6.213, 8.421, 9.206], [0.913, 5.439, 19.702], [8.934, 5.289, 20.239], [6.548, 6.613, 18.856], [10.089, 5.356, 23.921], [2.032, 5.362, 23.96], [7.6, 3.614, 22.152], [2.558, 1.922, 18.567], [0.884, 0.106, 23.541], [6.651, 1.993, 16.842], [10.126, 3.605, 21.963], [2.033, 8.855, 23.96], [3.697, 9.264, 16.324], [4.834, 5.368, 23.902], [10.34, 0.08, 19.896], [3.464, 8.86, 22.425], [10.487, 3.658, 19.79], [0.095, 3.558, 16.215], [6.156, 8.739, 20.103], [4.835, 1.867, 23.903], [9.445, 5.32, 16.43], [10.126, 7.108, 21.964], [4.875, 7.112, 21.943], [1.226, 3.298, 17.91], [3.758, 7.282, 18.061], [8.717, 5.363, 22.448], [4.022, 3.268, 18.09], [8.716, 1.863, 22.448], [0.884, 7.108, 23.542], [7.602, 7.115, 22.152], [6.125, 0.116, 23.535], [4.834, 8.865, 23.899], [2.845, 9.076, 18.102], [0.886, 3.607, 23.542], [2.346, 0.108, 22.142], [4.874, 3.611, 21.947], [10.349, 9.311, 16.236], [6.215, 1.847, 20.135], [4.076, 5.325, 20.294], [6.126, 3.614, 23.535], [8.996, 1.753, 20.305], [3.656, 8.94, 20.15], [7.274, 5.365, 23.965], [3.668, 1.925, 20.312], [2.348, 3.611, 22.145], [10.089, 8.864, 23.92], [7.452, 8.529, 18.556], [9.051, 7.189, 18.337], [2.036, 1.857, 23.96], [1.45, 0.312, 17.696], [6.126, 7.115, 23.532], [6.41, 8.57, 16.894], [0.983, 8.779, 19.306], [4.81, 7.139, 19.768], [8.072, 5.326, 18.274], [9.017, 8.964, 20.281], [3.465, 1.86, 22.428], [7.276, 1.867, 23.97], [7.598, 0.117, 22.153], [4.995, 3.538, 19.861], [7.274, 8.866, 23.966], [3.464, 5.362, 22.428], [5.258, 0.067, 19.924], [2.346, 7.11, 22.14], [8.716, 8.866, 22.446], [6.828, 0.039, 18.538], [1.056, 1.792, 19.976], [6.687, 3.909, 18.882], [4.873, 0.113, 21.946], [10.094, 1.857, 23.916], [10.124, 0.104, 21.961], [10.374, 7.114, 19.855], [7.625, 1.972, 18.635], [4.684, 7.36, 15.612], [8.76, 10.03, 14.245], [5.542, 0.074, 16.349], [6.81, 9.747, 12.401], [0.597, 8.671, 13.824], [8.983, 1.604, 13.863], [2.37, 8.042, 12.1], [8.712, 3.39, 15.084], [5.919, 0.488, 14.038], [4.008, 0.316, 18.316], [1.46, 3.999, 12.362], [8.416, 0.834, 11.874], [7.998, 7.562, 12.169], [9.392, 0.421, 18.09], [9.144, 3.46, 18.25], [4.157, 1.784, 15.295], [1.124, 3.866, 14.701], [6.402, 6.721, 10.541], [5.223, 3.546, 16.201], [10.326, 7.535, 11.063]]}, "structure_after_r2SCAN": {"cell_angstrom": [10.5, 10.5, 29.0], "elements": "Si O O O O O Si O O O O O Si Si O Si O O O Si O O O Si O Si Si Si O O Si Si O Si Si Si O O O Si Si O Si O O Si O O O O O Si O Si O O O O Si O Si O Si O O O O O O O O O O O O O O O Hf Hf O O O O O Hf Hf Hf Hf O O O O O O O Hf O Hf Hf O Hf O Hf Hf O O O O O Hf O O O O O O Hf O O O Hf O O Hf Hf O Hf O O Hf O Hf Hf O Hf O O O O O O Hf Hf Eu O Eu Eu O Eu O O O O Pr O O O O O O Eu Eu Pr", "tags": "11011111001111111000010010000111011000100000100000101010101000101110011111122212122121211121221121222221222111211212211212111112221221221112221111111111111111111111", "positions_angstrom": [[7.48, 6.947, 13.498], [5.712, 5.054, 11.929], [5.498, 1.942, 7.599], [5.104, 8.163, 11.629], [9.732, 9.543, 10.87], [3.167, 9.631, 10.508], [2.275, 6.329, 9.247], [0.578, 5.8, 12.534], [8.62, 5.064, 6.5], [3.021, 6.167, 7.806], [5.544, 0.446, 10.401], [4.73, 4.635, 14.442], [3.593, 8.187, 11.128], [9.764, 0.651, 11.223], [2.355, 6.673, 14.503], [9.669, 8.577, 14.368], [7.192, 4.668, 15.942], [2.45, 4.68, 5.597], [6.457, 4.384, 7.828], [3.416, 8.642, 6.06], [3.221, 0.674, 7.239], [8.106, 5.943, 9.126], [1.993, 8.897, 6.856], [6.089, 3.212, 6.777], [6.116, 7.521, 14.102], [8.752, 9.887, 7.122], [2.376, 6.126, 6.291], [6.188, 8.374, 7.611], [5.011, 3.895, 5.774], [3.466, 1.654, 9.667], [4.843, 4.129, 12.877], [4.009, 0.522, 10.708], [9.232, 0.253, 5.822], [8.448, 4.726, 14.884], [0.133, -0.055, 16.364], [0.744, 7.982, 7.383], [3.233, 3.182, 7.592], [9.786, 8.64, 7.294], [1.085, 7.539, 8.938], [7.53, 5.58, 7.615], [8.826, 3.444, 6.401], [0.48, 1.343, 7.44], [0.002, 1.269, 5.88], [3.533, 9.895, 5.03], [3.594, 6.981, 9.988], [3.462, 3.5, 5.993], [7.404, 2.807, 5.929], [4.726, 8.61, 6.994], [8.807, 0.345, 8.441], [3.287, 2.171, 5.086], [1.425, 5.264, 10.038], [3.953, 1.818, 8.141], [10.378, 1.208, 15.439], [2.821, 0.724, 5.633], [3.454, 3.775, 12.198], [9.991, 2.781, 5.473], [-0.024, 1.327, 12.51], [9.069, 2.975, 7.943], [1.479, 6.974, 13.234], [6.768, 6.92, 7.193], [9.789, 1.638, 8.5], [0.836, 6.633, 6.453], [4.922, 1.192, 13.372], [7.237, 9.408, 6.948], [3.756, 0.958, 12.273], [10.321, 1.688, 10.015], [8.688, 7.316, 14.596], [3.229, 7.18, 5.379], [1.272, 0.677, 5.119], [7.848, 5.343, 13.527], [5.678, 2.67, 13.221], [6.327, 8.43, 9.218], [1.041, 5.009, 19.154], [9.092, 4.81, 19.718], [6.707, 6.043, 18.551], [10.267, 4.916, 23.36], [2.21, 4.921, 23.399], [7.778, 3.173, 21.591], [2.706, 1.489, 18.051], [1.062, -0.334, 22.98], [7.123, 1.399, 16.093], [10.304, 3.165, 21.403], [2.211, 8.415, 23.399], [3.766, 8.809, 15.828], [5.011, 4.927, 23.341], [10.516, -0.35, 19.362], [3.642, 8.42, 21.865], [10.639, 3.21, 19.242], [0.262, 3.216, 15.721], [6.282, 8.3, 19.663], [5.013, 1.427, 23.343], [9.646, 5.021, 15.998], [10.304, 6.667, 21.403], [5.053, 6.672, 21.383], [1.355, 2.871, 17.452], [3.758, 6.823, 17.622], [8.895, 4.923, 21.887], [4.144, 2.831, 17.591], [8.894, 1.423, 21.887], [1.062, 6.668, 22.982], [7.78, 6.675, 21.592], [6.303, -0.325, 22.975], [5.012, 8.424, 23.339], [2.96, 8.681, 17.602], [1.063, 3.167, 22.982], [2.524, -0.333, 21.581], [5.052, 3.17, 21.386], [10.498, 8.972, 15.726], [6.381, 1.393, 19.506], [4.237, 4.87, 19.76], [6.304, 3.174, 22.974], [9.148, 1.33, 19.758], [3.81, 8.512, 19.641], [7.452, 4.925, 23.404], [3.842, 1.514, 19.78], [2.526, 3.17, 21.584], [10.267, 8.423, 23.359], [7.57, 8.025, 18.173], [9.157, 6.732, 17.869], [2.213, 1.416, 23.399], [1.584, -0.078, 17.167], [6.304, 6.675, 22.972], [6.323, 7.873, 16.715], [1.114, 8.362, 18.792], [4.942, 6.691, 19.244], [8.204, 4.862, 17.765], [9.18, 8.532, 19.769], [3.643, 1.42, 21.867], [7.454, 1.426, 23.409], [7.776, -0.324, 21.593], [5.169, 3.084, 19.304], [7.451, 8.426, 23.405], [3.642, 4.922, 21.867], [5.419, -0.38, 19.354], [2.523, 6.67, 21.58], [8.894, 8.426, 21.886], [7.004, -0.462, 17.978], [1.223, 1.332, 19.471], [6.778, 3.355, 18.12], [5.051, -0.327, 21.386], [10.271, 1.417, 23.356], [10.302, -0.337, 21.4], [10.525, 6.676, 19.308], [7.833, 1.452, 18.029], [4.413, 6.697, 15.33], [8.664, 9.729, 13.95], [5.866, -0.718, 15.565], [6.976, 9.62, 11.222], [0.291, 8.154, 13.284], [8.324, 1.351, 13.693], [2.358, 7.689, 12.045], [9.048, 3.297, 14.421], [6.161, 0.122, 13.332], [4.123, -0.13, 17.822], [1.305, 3.508, 12.058], [8.185, 0.995, 11.493], [7.79, 7.365, 11.919], [9.548, 0.015, 17.607], [9.283, 3.036, 17.717], [4.449, 1.159, 14.932], [1.45, 3.508, 14.348], [6.133, 6.416, 10.373], [5.49, 3.02, 15.808], [10.013, 7.183, 10.843]]}, "notes_on_the_results": {"known_limit": "Where our DFT code holds a lanthanide's 4f shell in the core, it uses pslibrary's PAW files with an added f projector. That projector was set by agreement with VASP, so a repeat in VASP isn't wholly independent. "}, "run_times": ["melt and quench of 2 cells with the learned potential PET-MAD, 64 runs (164 atoms): 2,054 to 5,279 s each on 4 vCPUs (AMD EPYC, Intel Xeon).", "r²SCAN relaxation in VASP, 128 runs (164 atoms): 1,186 to 5,922 s each on 16 vCPUs (AMD EPYC, Intel Xeon).", "HSE06 single point in VASP, 4 runs (164 atoms): 1,214 to 2,394 s each on 16 vCPUs (AMD EPYC)."]}